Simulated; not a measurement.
{"reaction": "[Ti(C₂O₄)(OH)₂(H₂O)₂] + C₂H₂O₄ ⇌ [Ti(C₂O₄)₂(H₂O)₃] + H₂O", "what": "Exchange of hydroxide, oxide or water for C₂H₂O₄, to give Ti(IV) with 2 × oxalate, at a net charge of 0", "ligand": {"name": "oxalate", "as_a_neutral_molecule": "C₂H₂O₄", "SMILES_without_its_movable_protons,_and_with_its_donors_numbered": "[O-:1]C(=[O:2])C([O-:3])=[O:4]"}, "about": "An equilibrium in water at 25 °C and infinite dilution, of the sort that decides what wet etches, cleans and polishes dissolve and keep in solution. A complex here has one central atom, and is given in its lowest form found, with whatever number of bound waters that has. Ions and ligands are crossed to fill series, so many of these species would really precipitate, polymerise or react further, or form too slowly to be seen, and none of that is considered.", "series": ["Exchange of hydroxide, oxide or water for C₂H₂O₄, to give M(IV) with 2 × oxalate, at a net charge of 0", "Exchange of hydroxide, oxide or water for L, with a charge of 0, to give Ti(IV) with 2 × L, at a net charge of 0", "Exchange of hydroxide, oxide or water for C₂H₂O₄, to give Ti(IV) with n × oxalate, at a net charge of 0", "Exchange of hydroxide, oxide or water for C₂H₂O₄, to give Ti(IV) with 2 × oxalate, at a net charge of q"], "method": {"solvent": "There are two models of the water, both inside a continuum. The fuller one gives each solute 12 explicit outer waters, beyond any that are bound to its centre. The other has no outer waters. The continuum has no hydrogen bonds, and hydrates small or highly charged ions too weakly, so without outer waters a reaction that neutralises charge is often too favourable by many powers of ten.", "structures": "The learned potential OrbMol-v2, with a cheap continuum and corrections from DFT, searched the number of bound waters, the donors, the protons' places, the shape and the conformation. The lowest forms were then relaxed in B3LYP-D4 by PySCF, in C-PCM water with SMD's radii, with def2-SVP on H to F, def2-TZVP on heavier atoms (less the main groups' f functions), and diffuse functions on N, chalcogens and halogens. They were ranked by their free energy in ωB97M-V, the main method, less 8 kJ/mol for each bound water, which is our estimate of its gain from outer waters. The lowest was given outer waters, as were any close second and any likely form with one or two more bound waters, which may last only among outer ones. The lowest of those was then taken, by that method and the potential's vibrations, or by DFT's own where those were in doubt. It's used in every method. The model with no outer waters uses the form from which that cluster was begun, which needn't be its own lowest. Except under its clusters, a species is described below as it is with no outer waters.", "outer_waters": "The learned potential searched about 250 arrangements of the outer waters on that form, and B3LYP-D4 relaxed the whole of the likeliest cluster in which the solute keeps its protons and ligands. Its vibrations are from one-sided differences of DFT's forces, less the potential's estimate of their anharmonic error. A solute X has the chemical potential of X(H₂O)₁₂, less that of (H₂O)₁₂ at a twelfth of the liquid's concentration. One minimum so stands for the liquid's many arrangements. Bound waters may come off as it relaxes, which leaves more than 12 outer ones, and those further ones are subtracted at water's own chemical potential. The solute's conformation isn't searched again among the waters, so it may keep an inner hydrogen bond that they would really open. A free ligand, or an ion with only water's ligands, usually has the mean of two or three independent searches. Any CCSD(T) value with outer waters is ωB97M-V's, plus what CCSD(T) changes in the reaction without them, in which each proton is for this counted as H₃O⁺ less H₂O. There is none if a species has another form among the waters.", "free_energies": "All methods share the terms for nuclear motion: a rigid rotor with B3LYP-D4's unscaled harmonic vibrations, from differences of its forces, with Grimme's free-rotor entropy for modes under about 100 cm⁻¹. Small imaginary wavenumbers, which waters' nearly free turns often give, count as real. The terms include the spin's multiplicity and the symmetry number, which for a complex and its clusters is that of its donors on the nearest ideal polyhedron, halved if it's chiral and its ligand isn't. A linear complex has the whole molecule's, if that is larger. Other forms, conformers and orbital degeneracy aren't counted. Solutes are at 1 mol/L, and water is the pure liquid.", "stand_ins": "So it searched again, with a closed-shell element standing in for the centre, for the outer waters of [Ti(C₂O₄)(OH)₂(H₂O)₂], and for the outer waters of [Ti(C₂O₄)₂(H₂O)₃]. DFT relaxed both results with the real element, and the second was taken if it was clearly lower or a new form.", "energies": "Final energies are single points by PySCF, in the def2-TZVPD basis with density fitting, in SMD's continuum of water at 25 °C, with SMD18's radii for Br and I and at least 2 Å for each metal. Elements past Kr have def2's scalar-relativistic core potentials, and there is no other relativity, no spin–orbit coupling and no counterpoise correction. The second continuum is C-PCM, with 1.2 times the van der Waals radii (1.32 Å for H, and at least 2.4 Å for metals) and no surface tensions. The values in a vacuum are on the same structures. There most ions with two or more negative charges don't bind their last electrons, which only the basis holds in. CCSD(T) is a composite estimate of its basis limit in a vacuum, with ωB97M-V's solvation energy added: Hartree–Fock in quadruple zeta, MP2's correlation extrapolated from triple and quadruple zeta (both by PySCF), and Psi4's DLPNO-CCSD(T) less its local MP2 in triple zeta, with its normal cut-offs, but for a tight one on pairs and looser ones on triples. The bases are jun-cc-pV(n+d)Z for H, B to F and Al to Cl, cc-pwCVnZ for the d block, and aug-cc-pwCVnZ less its highest diffuse shell for the heavier p block, with core potentials from Cu on. The d block's outer cores and the heavier p block's d shells are correlated, and other cores are frozen. On 14 small reactions of ours, the local approximation was 0.014 eV (0.6% of their mean size) from canonical CCSD(T) on average, and at most 0.04 eV (3%), and bound every complex a little too weakly. The local approximation can err more for a metal's oxo ions than for other species. On seven such reactions it was within 0.04 eV of canonical CCSD(T) for four, and off by 1.0, 2.2 and 2.3 powers of ten for the rest, the last being for HMnO₄'s pKa with no outer waters, which it puts at −2.0 against the canonical −4.3 (about 50% off).", "water": "With outer waters, a water molecule's chemical potential is the step from (H₂O)₁₂ to (H₂O)₁₃, by the means of about 16 searches of each. Without them, it's that of one molecule in the continuum, at 55.34 mol/L.", "properties": "Charges, spins and Wiberg's bond orders are of ωB97M-V's orbitals in SMD, in intrinsic atomic orbitals that are built on the free atoms' Hartree–Fock orbitals. The frontier levels are that calculation's too, where the lowest empty one is often a diffuse state, and the dipole is about the centre of mass.", "tests": "Of 464 species that were searched again with twice the starts, 13 came out over 14 kJ/mol lower with outer waters, which is 2.5 powers of ten in a constant, and 13 as much higher. The largest fall was 25 kJ/mol. Of 925 searches of outer waters on ions that had several, 1 ended over 25 kJ/mol above their middle one, or the lower of two. Such a stray is left out, but wouldn't be noticed in a complex with a ligand, which nearly always has only one. In 189 reactions with no outer waters, ωB97M-V/def2-QZVPPD was 2.9 kJ/mol from the main method on average (4.2% of their free energies' mean size). In 189 reactions with no outer waters, ωB97M-V by Psi4 was 0.9 kJ/mol from the main method on average (1.3% of their free energies' mean size).", "runs": "The runs below include those on rival forms, whose warnings needn't apply to the forms that are used."}, "free_energy's_parts_kJ_per_mol": {"ωB97M-V energy in a vacuum": 18.2, "ωB97M-V SMD solvation": -40.0, "B3LYP-D4 nuclear motion, with spin and symmetry": 33.7, "total with no outer waters": 11.8, "ωB97M-V change to the model with outer waters": -22.3, "total with 12 outer waters": -10.5}, "species": [{"species": "[Ti(C₂O₄)(OH)₂(H₂O)₂]", "spin": "singlet", "coordination_number": 6, "shape": "distorted octahedral", "opposite_each_other": ["H₂O and OH", "H₂O and carboxyl O of C₂O₄", "OH and carboxyl O of C₂O₄"], "bonds_to_the_centre": [{"donor": "carboxyl O of C₂O₄", "B3LYP-D4_lengths_Å": [1.983, 2.025], "ωB97M-V_bond_orders": [0.56, 0.48]}, {"donor": "OH", "B3LYP-D4_lengths_Å": [1.803, 1.804], "ωB97M-V_bond_orders": [1.08, 1.09]}, {"donor": "H₂O", "B3LYP-D4_lengths_Å": [2.121, 2.205], "ωB97M-V_bond_orders": [0.34, 0.27]}], "ωB97M-V_charges_e": {"Ti": 1.5, "C₂O₄": -1.29, "H₂O, on average": 0.19, "OH, on average": -0.3}, "most_positive_proton": {"on": "O", "ωB97M-V_charge_e": 0.449, "B3LYP-D4_bond_length_Å": 0.972}, "ωB97M-V_levels_eV": {"highest filled": -10.193, "lowest empty": -0.048}, "ωB97M-V_dipole_D": 19.65, "ωB97M-V_SMD_solvation_energy_kJ_per_mol": -218.6, "CCSD_T1_diagnostic": 0.0234, "B3LYP-D4_zero_point_energy_kJ_per_mol": 266.5, "symmetry_number": 0.5, "searched": {"relaxations by the learned potential": 660, "constitutions ranked by DFT": 87, "forms that DFT began to relax": 13}, "other_forms": [{"form": "[TiO(C₂O₄)(H₂O)₄]", "spin": "singlet", "shape": "pentagonal bipyramidal", "donors": {"carboxyl O of C₂O₄": 2, "H₂O": 4, "O": 1}}, {"form": "[Ti(C₂O₄)(OH)₂(H₂O)]", "spin": "singlet", "shape": "trigonal bipyramidal", "donors": {"carboxyl O of C₂O₄": 2, "OH": 2, "H₂O": 1}}], "its_clusters_with_outer_waters": [{"hydrogen_bonds_given_to_the_outer_waters": 5, "hydrogen_bonds_taken_from_them": 4, "ωB97M-V_charge_on_them_e": 0.25, "B3LYP-D4_bonds_to_the_centre_Å": {"carboxyl O of C₂O₄": [1.992, 2.083], "OH": [1.771, 1.841], "H₂O": [2.091, 2.15]}, "ωB97M-V_chemical_potential_less_that_with_no_outer_waters_kJ_per_mol": -12.9}]}, {"species": "C₂H₂O₄", "spin": "singlet", "the_ligands'_movable_protons_are_on": {"carboxyl O": 2}, "most_positive_proton": {"on": "O", "ωB97M-V_charge_e": 0.444, "B3LYP-D4_bond_length_Å": 0.978}, "ωB97M-V_most_negative_donor's_charge_e": -0.55, "ωB97M-V_levels_eV": {"highest filled": -10.83, "lowest empty": 0.26}, "ωB97M-V_dipole_D": 4.28, "ωB97M-V_SMD_solvation_energy_kJ_per_mol": -45.9, "CCSD_T1_diagnostic": 0.0162, "B3LYP-D4_zero_point_energy_kJ_per_mol": 126.8, "symmetry_number": 1, "searched": {"relaxations by the learned potential": 176, "constitutions ranked by DFT": 1, "forms that DFT began to relax": 4}, "its_clusters_with_outer_waters": [{"hydrogen_bonds_given_to_the_outer_waters": 2, "hydrogen_bonds_taken_from_them": 3, "ωB97M-V_charge_on_them_e": 0.19, "ωB97M-V_chemical_potential_less_that_with_no_outer_waters_kJ_per_mol": -1.9}, {"hydrogen_bonds_given_to_the_outer_waters": 2, "hydrogen_bonds_taken_from_them": 2, "ωB97M-V_charge_on_them_e": 0.16, "ωB97M-V_chemical_potential_less_that_with_no_outer_waters_kJ_per_mol": -6.9}, {"hydrogen_bonds_given_to_the_outer_waters": 2, "hydrogen_bonds_taken_from_them": 4, "ωB97M-V_charge_on_them_e": 0.23, "ωB97M-V_chemical_potential_less_that_with_no_outer_waters_kJ_per_mol": -8.8}]}, {"species": "[Ti(C₂O₄)₂(H₂O)₃]", "spin": "singlet", "coordination_number": 7, "shape": "pentagonal bipyramidal", "opposite_each_other": ["H₂O and carboxyl O of C₂O₄"], "bonds_to_the_centre": [{"donor": "carboxyl O of C₂O₄", "B3LYP-D4_lengths_Å": [1.907, 1.985, 1.987, 2.045], "ωB97M-V_bond_orders": [0.74, 0.61, 0.6, 0.51]}, {"donor": "H₂O", "B3LYP-D4_lengths_Å": [2.087, 2.109, 2.153], "ωB97M-V_bond_orders": [0.38, 0.4, 0.36]}], "ωB97M-V_charges_e": {"Ti": 1.58, "C₂O₄, on average": -1.14, "H₂O, on average": 0.23}, "most_positive_proton": {"on": "O", "ωB97M-V_charge_e": 0.455, "B3LYP-D4_bond_length_Å": 0.973}, "ωB97M-V_levels_eV": {"highest filled": -10.418, "lowest empty": -1.203}, "ωB97M-V_dipole_D": 20.59, "ωB97M-V_SMD_solvation_energy_kJ_per_mol": -273.7, "CCSD_T1_diagnostic": 0.0242, "B3LYP-D4_zero_point_energy_kJ_per_mol": 340.7, "symmetry_number": 1, "searched": {"relaxations by the learned potential": 308, "constitutions ranked by DFT": 32, "forms that DFT began to relax": 9}, "other_forms": [{"form": "[Ti(C₂O₄)₂(H₂O)₂]", "spin": "singlet", "shape": "octahedral", "donors": {"carboxyl O of C₂O₄": 4, "H₂O": 2}}, {"form": "[TiO(C₂HO₄)₂(H₂O)₂]", "spin": "singlet", "shape": "pentagonal bipyramidal", "donors": {"carboxyl O of C₂HO₄": 4, "H₂O": 2, "O": 1}, "the_ligands'_movable_protons_are_on": {"carboxyl O": 2}}], "B3LYP-D4_harmonic_wavenumbers_cm⁻¹": "24 41 55 66 80 126 143 176 188 204 215 220 238 256 260 297 310 323 328 337 343 359 364 370 418 424 443 467 480 490 553 583 588 612 677 696 706 782 786 842 848 893 920 1213 1240 1346 1373 1542 1543 1584 1731 1735 1759 1779 3716 3718 3723 3798 3810 3812", "B3LYP-D4_atoms_Å": "Ti 0.000 0.000 0.000; O 1.792 0.507 -0.844; C 2.868 0.204 -0.197; O 4.018 0.426 -0.538; C 2.536 -0.515 1.146; O 1.238 -0.664 1.290; O 3.378 -0.882 1.935; O -1.136 -1.603 0.286; C -2.169 -1.566 1.075; O -2.910 -2.498 1.328; C -2.350 -0.150 1.666; O -1.403 0.643 1.252; O -3.261 0.155 2.411; O 0.458 2.015 0.606; O 0.357 -1.351 -1.579; O -1.067 0.949 -1.522; H 0.946 2.574 -0.021; H -0.292 2.529 0.950; H -0.370 -1.923 -1.880; H 0.867 -1.059 -2.354; H -1.398 1.855 -1.388; H -0.796 0.872 -2.452", "forms_compared_with_outer_waters": {"about": "Each is from its own search, and as DFT left it. Their free energies are by ωB97M-V and the learned potential's vibrations, and are unsure by about 10 kJ/mol. ", "forms": [{"form": "[Ti(C₂O₄)₂(H₂O)₃]", "spin": "singlet", "shape": "pentagonal bipyramidal", "donors": {"carboxyl O of C₂O₄": 4, "H₂O": 3}, "free_energy_kJ_per_mol": 0}, {"form": "[Ti(C₂O₄)₂(H₂O)₂]", "spin": "singlet", "shape": "octahedral", "donors": {"carboxyl O of C₂O₄": 4, "H₂O": 2}, "free_energy_kJ_per_mol": 21}]}, "its_clusters_with_outer_waters": [{"hydrogen_bonds_given_to_the_outer_waters": 5, "hydrogen_bonds_taken_from_them": 5, "ωB97M-V_charge_on_them_e": 0.32, "B3LYP-D4_bonds_to_the_centre_Å": {"carboxyl O of C₂O₄": [1.941, 2.013, 2.02, 2.106], "H₂O": [2.025, 2.026, 2.115]}, "ωB97M-V_chemical_potential_less_that_with_no_outer_waters_kJ_per_mol": -50.1}], "the_first_cluster's_B3LYP-D4_atoms_Å": "Ti 0.000 0.000 0.000; O 1.865 0.486 -0.850; C 2.911 0.119 -0.203; O 4.073 0.195 -0.590; C 2.556 -0.473 1.193; O 1.265 -0.538 1.370; O 3.403 -0.824 1.991; O -1.154 -1.597 0.444; C -2.192 -1.491 1.199; O -2.961 -2.399 1.490; C -2.363 -0.044 1.698; O -1.410 0.706 1.251; O -3.289 0.318 2.409; O 0.413 2.025 0.454; O 0.475 -1.491 -1.285; O -0.965 0.775 -1.605; H 1.103 2.426 -0.097; H -0.362 2.679 0.483; H -0.143 -2.259 -1.503; H 1.046 -1.331 -2.093; H -0.943 1.765 -1.798; H -0.845 0.344 -2.515; O 1.352 -4.042 -3.556; H 1.134 -4.514 -4.373; H 0.503 -3.980 -3.059; O -2.260 -4.694 0.008; H -3.066 -5.189 -0.203; H -2.559 -3.936 0.560; O -3.977 2.659 0.633; H -3.889 2.173 1.472; H -3.975 1.940 -0.044; O -0.656 -0.205 -3.994; H 0.265 -0.575 -4.007; H -0.684 0.493 -4.666; O 1.739 -1.331 -3.586; H 1.781 -2.308 -3.719; H 2.657 -0.961 -3.570; O 1.871 2.495 -2.820; H 1.932 1.730 -2.207; H 1.990 2.115 -3.703; O -0.960 -3.516 -2.099; H -1.453 -3.982 -1.379; H -1.639 -3.103 -2.689; O -3.783 0.537 -1.139; H -4.217 0.624 -2.000; H -2.825 0.553 -1.337; O -1.488 3.798 0.274; H -1.358 3.832 -0.695; H -2.388 3.405 0.403; O -0.692 3.268 -2.359; H -1.161 3.445 -3.188; H 0.257 3.107 -2.606; O 4.199 -0.168 -3.371; H 4.214 0.063 -2.415; H 4.216 0.684 -3.832; O -2.626 -2.123 -3.754; H -1.960 -1.426 -3.956; H -2.806 -2.556 -4.602"}], "run_times": ["a search by a learned potential (OrbMol-v2, with a cheap continuum), with single points by B3LYP-D4 in C-PCM water in PySCF (20 atoms): 370 s on 16 vCPUs (AMD EPYC).", "relaxation of the likeliest forms by B3LYP-D4 in C-PCM water, in PySCF, 3 runs (20 atoms): 191 to 504 s each on 8 vCPUs (AMD EPYC, Intel Xeon).", "a search by a learned potential (OrbMol-v2, with a cheap continuum), with single points and forces by B3LYP-D4 in C-PCM water in PySCF, 3 runs (20 to 28 atoms): 429 to 838 s each on 16 vCPUs (AMD EPYC).", "a search by a learned potential (OrbMol-v2, with a cheap continuum), with single points by B3LYP-D4 in C-PCM water in PySCF, 2 runs (3 to 8 atoms): 18 to 63 s each on 8 vCPUs (AMD EPYC).", "relaxation of the likeliest forms by B3LYP-D4 in C-PCM water, in PySCF, 2 runs (3 to 8 atoms): 17 to 76 s each on 4 vCPUs (AMD EPYC).", "vibrations by B3LYP-D4 in C-PCM water, in PySCF, 2 runs (3 to 8 atoms): 5 to 92 s each on 4 vCPUs (AMD EPYC).", "def2-TZVPD single points in PySCF, in four functionals in SMD water, and in ωB97M-V also in C-PCM and a vacuum, 11 runs (3 to 20 atoms): 11 to 1,405 s each on 4 vCPUs (AMD EPYC, Intel Xeon).", "vibrations by B3LYP-D4 in C-PCM water, in PySCF, 6 runs (14 to 22 atoms): 238 to 898 s each on 16 vCPUs (AMD EPYC).", "a search for forms with more bound waters by a learned potential (OrbMol-v2, with a cheap continuum), with single points by B3LYP-D4 in C-PCM water in PySCF (20 atoms): 57 s on 8 vCPUs (AMD EPYC).", "a search of outer waters by a learned potential (OrbMol-v2, with a cheap continuum), 6 runs (44 to 58 atoms): 692 to 2,159 s each on 32 vCPUs (AMD EPYC).", "relaxation with outer waters by B3LYP-D4 in C-PCM water, in PySCF, 7 runs (44 to 55 atoms): 292 to 3,024 s each on 16 vCPUs (AMD EPYC, Intel Xeon).", "a search of outer waters by a learned potential (OrbMol-v2, with a cheap continuum), with a closed-shell stand-in for the centre, 3 runs (53 to 58 atoms): 757 to 1,790 s each on 32 vCPUs (AMD EPYC, Intel Xeon).", "vibrations with outer waters by B3LYP-D4 in C-PCM water, in PySCF, 8 runs (44 to 58 atoms): 1,257 to 3,799 s each on 32 vCPUs (AMD EPYC).", "def2-TZVPD single points in PySCF, in three functionals in SMD water, 3 runs (53 to 58 atoms): 882 to 1,734 s each on 32 vCPUs (AMD EPYC).", "def2-TZVPD single points in PySCF, in three functionals in SMD water, 3 runs (44 atoms): 649 to 722 s each on 16 vCPUs (AMD EPYC, Intel Xeon).", "relaxation of the likeliest forms by B3LYP-D4 in C-PCM water, in PySCF (25 atoms): 873 s on 16 vCPUs (AMD EPYC).", "def2-TZVPD single points in PySCF, in four functionals in SMD water, and in ωB97M-V also in C-PCM and a vacuum, 4 runs (19 to 22 atoms): 712 to 1,054 s each on 8 vCPUs (AMD EPYC, Intel Xeon).", "relaxation with outer waters by B3LYP-D4 in C-PCM water, in PySCF, 2 runs (58 atoms): 1,349 to 1,794 s each on 32 vCPUs (AMD EPYC)."]}